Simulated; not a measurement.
{"formula": "Yb3OSF5", "space_group": "Pm", "property": "magnetic ground state among collinear orders", "method": {"name": "r²SCAN", "program": "dft", "known_error": "On compounds of Ce, Yb and the actinides in our tests, it told rightly whether a magnet has a net moment or is an antiferromagnet in 29 of 41, and gave moments to 30 of 43 that have no magnetic order. Its competing phases and elements may have used any of our builds. Put on one zero, their energies agreed within 0.13 meV per atom in nine of ten, but about one magnetic run in fifty ended in another state."}, "notes": ["The moments are spins alone, and a site's is that within a sphere whose radius is about 0.4 of its atom's shortest bond.", "A label such as Yb1 counts that element's sites, in the structure's order.", "r²SCAN binds trivalent Yb too weakly, by about 0.6 eV for each Yb atom beyond its usual error, and divalent YbCl₂ by 0.4, in our tests against measurement. It also puts Yb's filled 4f levels too high, which narrows the gap of a compound of divalent Yb or closes it.", "r²SCAN can give a metal moments that are too large, or that the real one lacks, and can choose the wrong order."], "caution": "Some of these results are doubtful; see the notes after them.", "values": {"magnetic_order": "ferromagnetic", "kind_of_order_is_decided_in_this_method": false, "net_moment_μB_per_formula_unit": 3.0, "magnetisation_T": 0.26, "site_moments_μB": {"Yb1": 0.86, "Yb2": 0.87, "Yb3": 0.88, "Yb4": 0.89, "Yb5": 0.9, "Yb6": 0.83, "O1": 0.14, "O2": 0.14, "S1": 0.14, "S2": 0.19}, "spin_polarisation_at_fermi_level_percent": -98, "whole_band_gap_of_the_insulating_spin_eV": 4.68, "list_of_orders": [{"order": "parallel spins", "energy_meV_per_magnetic_atom": 0}, {"order": "spins opposed in none of the Yb1–Yb4 pairs at 3.60 Å, all of the Yb3–Yb5 pairs at 3.65 Å, none of the Yb1–Yb3 pairs at 3.76 Å, none of the Yb2–Yb4 pairs at 3.90 Å, none of the Yb2–Yb3 pairs at 5.20 Å, none of the Yb1–Yb3 pairs at 5.22 Å and none of the Yb4–Yb6 pairs at 5.28 Å", "energy_meV_per_magnetic_atom": 1.6}, {"order": "spins opposed in none of the Yb1–Yb4 pairs at 3.60 Å, all of the Yb3–Yb5 pairs at 3.65 Å, none of the Yb1–Yb3 pairs at 3.76 Å, all of the Yb2–Yb4 pairs at 3.90 Å, none of the Yb2–Yb3 pairs at 5.20 Å, none of the Yb1–Yb3 pairs at 5.22 Å and none of the Yb4–Yb6 pairs at 5.28 Å", "energy_meV_per_magnetic_atom": 1.6}, {"order": "spins opposed in all of the Yb1–Yb4 pairs at 3.60 Å, none of the Yb3–Yb5 pairs at 3.65 Å, none of the Yb1–Yb3 pairs at 3.76 Å, all of the Yb2–Yb4 pairs at 3.90 Å, none of the Yb2–Yb3 pairs at 5.20 Å, none of the Yb1–Yb3 pairs at 5.22 Å and all of the Yb4–Yb6 pairs at 5.28 Å", "energy_meV_per_magnetic_atom": 1.8}]}, "structure": {"cell": {"a": 9.204, "b": 3.617, "c": 9.248, "beta": 119.43}, "sites": [["Yb", "1a", 0, 0, 0], ["Yb", "1a", 0.1679, 0, 0.6846], ["Yb", "1a", 0.4595, 0, 0.1429], ["Yb", "1b", 0.2723, 0.5, 0.3729], ["Yb", "1b", 0.5738, 0.5, 0.8703], ["Yb", "1b", 0.7495, 0.5, 0.558], ["O", "1a", 0.2541, 0, 0.2168], ["O", "1a", 0.4324, 0, 0.8858], ["S", "1a", 0.5402, 0, 0.6044], ["S", "1b", 0.2029, 0.5, 0.9384], ["F", "1a", 0.1455, 0, 0.4311], ["F", "1a", 0.7164, 0, 0.3928], ["F", "1a", 0.7543, 0, 0.9965], ["F", "1a", 0.923, 0, 0.7101], ["F", "1b", 0.0141, 0.5, 0.1542], ["F", "1b", 0.3019, 0.5, 0.6466], ["F", "1b", 0.4934, 0.5, 0.3214], ["F", "1b", 0.6033, 0.5, 0.1245], ["F", "1b", 0.8252, 0.5, 0.8396], ["F", "1b", 0.9932, 0.5, 0.5555]], "relaxed_in": "r²SCAN", "starting_structure": "a guess, made by putting other elements into another crystal's structure, and relaxing or resizing it with learned potentials"}, "ground_state": {"method": "r²SCAN", "program": "dft", "energy_above_hull_meV_per_atom": 42}, "notes_on_the_results": {"notes": ["By their coarse meshes of k-points, the list's energies can be several meV off.", "The polarisation is averaged over about 0.1 eV, and is negative since it favours the minority spin.", "The magnetic order is undecided, since the lowest states are too close to rank with confidence. One of them has a net moment of 2.0 μB per formula unit, and the values are for another.", "This is the lowest state found from 48 collinear starts. The list's distances and energies, per Yb, are from rougher runs with fewer k-points, on the structure relaxed from parallel spins. With the full k-points, and relaxed only where that promised a gain, the best other state lies 1.6 meV per Yb higher. The list leaves out further states, from +1.8 up.", "It is a half-metal, with its gap in the majority spin.", "Its bands and formation energy have no values with spin–orbit coupling, since the run with it ended with other moments than the run without, which may or may not be the coupling's doing.", "The sizes of their spin moments in μB with the coupling, and in brackets without it, are: Yb 0.80 (0.87), S 0.13 (0.17), net 1.81 (3.00) per formula unit.", "With an open 4f shell on Yb, the crystal may really have a gap: in our tests r²SCAN left none in NaYbS₂, to which HSE06 gave 2.2 eV."]}}